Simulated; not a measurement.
{"material": "Tb on CdSe(10-10)", "family": "semiconductors under one contact", "design": {"semiconductor": "CdSe", "face": "(10-10)", "contact": "Tb"}, "name": "Tb on CdSe(10-10)", "semiconductor": "CdSe", "semiconductor_face": "(10-10)", "contact": "Tb", "contact_structure": "hcp", "contact_space_group": "P6_3/mmc", "spin": "none, so any magnetic order is left out", "terminating_element": null, "segregated_element": null, "method": "Periodic cells of alternating semiconductor and contact, each with two interfaces and its own orientation of the contact, which takes the strain. The learned potential PET-MAD chose each cell's endings and arrangement. Our DFT code then relaxed all but the semiconductor's middle in r²SCAN (PAW, 480 eV). A barrier joins r²SCAN's Fermi level to the bulk's HSE06 band edges through the electrostatic potential in that middle, with spin–orbit coupling in the valence edge. It and the interface energy are means of the cell's two interfaces. The interface energy is against the bulk semiconductor and the strained contact, whose strain energy is the learned potential's, at the chemical potentials given, which are in the middle of any range that is left free, and against the pure element for any added atoms. That with no reservoir has each cell at the potentials that favour it least, of those that the two crystals allow. A relaxation has settled once its forces are under 0.12 eV/Å and the next step promises under 0.03 eV, or once they are under 0.35 eV/Å and two steps have gained under 0.03 eV.", "check_against_measurements": {"summary": "The calculated electron barriers were compared with 84 published values, for cleanly laid metals and a few silicides on 16 semiconductors, and their difference between two semiconductors under one contact was 0.42 eV off (root mean square), or 0.38 eV without two partly finished cases. Diamond, SiC, GaN and ZnO were then set aside, as their barriers had been 0.6 to 1.2 eV off in separate checks of changing the contact, and on the other eleven it was 0.30 eV off, against 0.58 eV for predicting none, with barriers that were 0.16 eV too low on average, and nearly 0.4 eV on ZnS, ZnTe and CdTe. The difference between two contacts on one III–V crystal was worse than predicting none, and so was that between two nitrides or other such compounds on Si or Ge. On Ge, counting a later comparison, six of the seven contacts that were calculated under 0.35 eV measure 0.49 to 0.60. The ordered alloys, InAs, GaSb, AlSb, AlP, BP, BAs, BeTe, CdSe, the polar faces of CdS, compound contacts on any of these but Si and Ge, hole barriers, interface energies and the effect of changing the face are unchecked.", "properties": {"electron barrier": {"bar": "missed, with an error in a change of 0.42 eV, against a bar of 0.40 and 1.50 for predicting no change, once two partly finished cases are counted", "least_change_taken_as_resolved": "0.45 eV"}}, "failed": {"a barrier's change between two contacts on one III–V crystal": "an error in a change of 0.22 eV, against a bar of 0.40 and 0.17 for predicting no change", "a barrier's change between two nitrides or other such compounds on Si or Ge": "an error in a change of 0.36 eV, against a bar of 0.40 and 0.26 for predicting no change"}}, "known_limit": "Where our DFT code holds a lanthanide's 4f shell in the core, it uses pslibrary's PAW files with an added f projector. That projector was set by agreement with VASP, so a repeat in VASP isn't wholly independent.", "notes": ["the 4f electrons of Tb are held in the core, as for a trivalent atom", "every interface is clean and at 0 K; the search lets the outer 3 to 4 Å of each crystal mix, which for a reactive metal can take up most or all of the contact, as that may be only 11 Å thick", "the search is short and can miss the lowest arrangement, and the barriers have no image lowering or band bending", "the k-mesh is shifted to leave out the zone's centre, so states at a band's very edge aren't sampled; a negative barrier means that the Fermi level lies in the band, and its size is rough", "VASP supplied the band edges' small steps from the k-mesh to the true extrema, and the spin–orbit shift", "the learned potential was given Y in place of Tb"], "caution": "Some of these results are doubtful; see the notes after them.", "electron_barrier_eV": -0.32, "hole_barrier_eV": 1.73, "hse06_band_gap_eV": 1.41, "interface_energy_J_per_m2": -3.11, "interface_energy_with_no_reservoir_J_per_m2": -2.71, "values_are": "means over the cells", "cells_without_a_result": 0, "barrier_standard_error_eV": 0.27, "barrier_standard_error_is": "from the difference between a cell's two interfaces", "chemical_potentials_against_the_elements_eV": {"Cd": -0.76, "Se": -0.76, "Tb": 0.0}, "cells": [{"contact_face": "(10-11)", "contact_strains_percent": [1.5, -3.5], "area_angstrom2": 92.4, "formula": "Cd38Se45Tb41", "electron_barrier_eV": -0.48, "hole_barrier_eV": 1.89, "interface_energy_J_per_m2": -3.26, "rough_electron_barriers_at_the_semiconductors_upper_and_lower_faces_from_the_field_in_its_middle_eV": [0.14, -1.09], "depth_of_the_deepest_atom_whose_bonding_differs_from_the_bulks_angstrom": 4.9, "k_mesh": [4, 2, 1], "largest_force_eV_per_angstrom": 0.068, "relaxation_settled": true, "thickest_mixed_layer_angstrom": 8.9, "contact_atoms": 41, "contact_atoms_over_3.6_angstrom_from_the_semiconductors": 2, "structure_from_the_learned_potential": {"lattice_angstrom": [[4.346, 7.089, 0.0], [-8.692, 7.089, 0.0], [3.899, -1.864, 37.742]], "species": ["Tb", "Tb", "Tb", "Cd", "Tb", "Tb", "Tb", "Tb", "Se", "Cd", "Tb", "Tb", "Se", "Se", "Se", "Tb", "Tb", "Tb", "Se", "Tb", "Se", "Tb", "Se", "Tb", "Cd", "Se", "Cd", "Tb", "Cd", "Se", "Se", "Se", "Cd", "Cd", "Cd", "Se", "Cd", "Se", "Cd", "Se", "Cd", "Se", "Cd", "Se", "Cd", "Se", "Cd", "Se", "Cd", "Se", "Cd", "Se", "Cd", "Se", "Cd", "Se", "Cd", "Se", "Cd", "Se", "Cd", "Se", "Cd", "Se", "Cd", "Se", "Cd", "Se", "Cd", "Se", "Cd", "Se", "Cd", "Se", "Cd", "Se", "Cd", "Se", "Cd", "Se", "Cd", "Se", "Se", "Cd", "Se", "Se", "Cd", "Tb", "Cd", "Tb", "Cd", "Se", "Cd", "Tb", "Tb", "Tb", "Se", "Tb", "Cd", "Cd", "Se", "Tb", "Se", "Tb", "Tb", "Se", "Tb", "Se", "Tb", "Tb", "Tb", "Se", "Tb", "Tb", "Tb", "Tb", "Tb", "Tb", "Tb", "Tb", "Tb", "Tb", "Tb", "Tb"], "cartesian_positions_angstrom": [[0.681, 8.698, -20.199], [-7.084, 9.538, -20.384], [-4.399, 5.048, -20.288], [-4.433, 8.262, -19.23], [-1.439, 5.06, -14.94], [5.13, 5.601, -15.476], [-1.734, 7.144, -17.844], [-4.039, 9.335, -15.657], [-1.433, 8.041, -15.024], [-6.089, 7.683, -14.276], [-4.91, 4.017, -14.199], [-0.132, 1.731, -13.671], [-2.662, 2.515, -14.153], [3.147, 6.112, -13.498], [-3.072, 10.632, -13.237], [-3.376, 7.221, -12.867], [-5.686, 10.388, -12.527], [0.626, 7.244, -12.898], [0.289, 4.284, -12.37], [-7.451, 6.292, -11.792], [-4.856, 5.116, -11.41], [-2.364, 3.937, -11.509], [-1.36, 7.379, -10.827], [-2.24, 10.018, -10.589], [-5.204, 8.412, -10.44], [2.743, 8.277, -10.827], [-4.887, 11.644, -9.892], [0.606, 2.537, -9.706], [-6.705, 6.805, -8.654], [-2.154, 4.237, -8.532], [-2.25, 11.216, -8.037], [1.973, 4.36, -7.894], [2.144, 7.078, -8.246], [-2.166, 6.912, -8.12], [0.061, 10.576, -6.856], [0.005, 7.904, -6.96], [-4.425, 10.296, -6.721], [-4.447, 7.674, -7.023], [-0.371, 3.496, -6.698], [-0.009, 0.886, -7.037], [0.0, 7.088, -4.391], [0.0, 4.424, -4.391], [-4.346, 7.088, -4.391], [-4.346, 4.424, -4.391], [-4.346, 14.177, -4.391], [-4.346, 11.513, -4.391], [-2.173, 3.544, -3.136], [2.173, 7.968, -3.136], [-2.173, 10.633, -3.136], [-2.173, 7.968, -3.136], [-6.519, 10.633, -3.136], [-6.519, 7.968, -3.136], [2.173, 7.088, -0.627], [2.173, 4.424, -0.627], [-2.173, 7.088, -0.627], [-2.173, 4.424, -0.627], [-6.519, 7.088, -0.627], [-2.173, 11.513, -0.627], [0.0, 3.544, 0.627], [0.0, 0.879, 0.627], [0.0, 10.633, 0.627], [0.0, 7.968, 0.627], [-4.346, 10.633, 0.627], [-4.346, 7.968, 0.627], [-4.346, 14.177, 3.136], [-4.346, 11.513, 3.136], [0.0, 7.088, 3.136], [0.0, 4.424, 3.136], [-4.346, 7.088, 3.136], [-4.346, 4.424, 3.136], [-6.519, 10.633, 4.391], [-6.519, 7.968, 4.391], [-2.173, 3.544, 4.391], [2.173, 7.968, 4.391], [-2.173, 10.633, 4.391], [-2.173, 7.968, 4.391], [-6.416, 7.048, 6.858], [-2.095, 11.505, 6.849], [2.33, 6.958, 6.81], [2.278, 4.327, 7.04], [-2.412, 7.193, 6.892], [-2.609, 4.549, 6.806], [0.014, 7.957, 7.787], [-4.564, 3.451, 8.571], [-4.56, 8.165, 8.557], [0.096, 0.785, 8.309], [-0.972, 3.716, 8.715], [-6.808, 9.94, 9.418], [-4.023, 11.266, 8.607], [-0.658, 7.743, 10.39], [-6.128, 5.406, 10.189], [1.468, 5.374, 10.951], [-3.068, 5.598, 9.793], [-9.069, 6.676, 10.875], [-4.714, 7.8, 11.51], [0.063, 10.826, 11.981], [-7.351, 8.713, 12.154], [-0.649, 3.776, 11.808], [-2.313, 6.239, 12.481], [-3.372, 10.617, 11.487], [-2.441, 1.575, 11.759], [2.853, 4.061, 13.131], [-4.672, 7.104, 14.95], [-7.114, 5.843, 13.908], [0.534, 6.783, 13.49], [-5.016, 3.774, 14.644], [-2.449, 5.073, 15.213], [0.344, 3.928, 14.656], [-6.323, 9.036, 16.075], [-2.682, 9.023, 14.112], [-0.913, 1.209, 14.368], [-4.275, 11.088, 15.687], [0.456, 8.893, 16.503], [-3.764, 7.034, 20.635], [-3.08, 4.478, 18.812], [-1.445, 12.05, 17.117], [-6.991, 8.96, 19.656], [1.928, 5.625, 16.389], [-1.135, 9.371, 19.493], [-4.177, 10.468, 18.954], [2.409, 8.431, 19.925], [-0.732, 4.27, 20.902], [-3.063, 9.726, 22.301], [-2.963, 12.814, 20.699]]}, "structure_relaxed_in_r2scan": {"lattice_angstrom": [[4.346, 7.089, 0.0], [-8.692, 7.089, 0.0], [2.722, -2.519, 38.007]], "species": ["Tb", "Tb", "Tb", "Cd", "Tb", "Tb", "Tb", "Tb", "Se", "Cd", "Tb", "Tb", "Se", "Se", "Se", "Tb", "Tb", "Tb", "Se", "Tb", "Se", "Tb", "Se", "Tb", "Cd", "Se", "Cd", "Tb", "Cd", "Se", "Se", "Se", "Cd", "Cd", "Cd", "Se", "Cd", "Se", "Cd", "Se", "Cd", "Se", "Cd", "Se", "Cd", "Se", "Cd", "Se", "Cd", "Se", "Cd", "Se", "Cd", "Se", "Cd", "Se", "Cd", "Se", "Cd", "Se", "Cd", "Se", "Cd", "Se", "Cd", "Se", "Cd", "Se", "Cd", "Se", "Cd", "Se", "Cd", "Se", "Cd", "Se", "Cd", "Se", "Cd", "Se", "Cd", "Se", "Se", "Cd", "Se", "Se", "Cd", "Tb", "Cd", "Tb", "Cd", "Se", "Cd", "Tb", "Tb", "Tb", "Se", "Tb", "Cd", "Cd", "Se", "Tb", "Se", "Tb", "Tb", "Se", "Tb", "Se", "Tb", "Tb", "Tb", "Se", "Tb", "Tb", "Tb", "Tb", "Tb", "Tb", "Tb", "Tb", "Tb", "Tb", "Tb", "Tb"], "cartesian_positions_angstrom": [[1.989, 9.237, -20.482], [-6.304, 10.11, -19.524], [-3.265, 5.311, -20.515], [-3.295, 9.06, -19.776], [-1.473, 4.842, -14.959], [5.12, 5.769, -15.488], [-1.509, 7.274, -17.911], [-3.755, 9.463, -16.319], [-1.211, 7.803, -14.854], [-6.096, 8.105, -14.891], [-4.996, 3.752, -14.293], [-0.032, 1.827, -13.533], [-2.683, 2.575, -13.532], [2.83, 6.284, -13.923], [-3.254, 10.604, -13.534], [-3.626, 7.114, -13.2], [-5.923, 10.674, -12.935], [0.468, 7.079, -12.53], [0.361, 4.291, -11.644], [-7.563, 6.208, -11.994], [-5.02, 4.968, -11.599], [-2.37, 4.222, -11.191], [-1.843, 7.262, -10.79], [-2.562, 9.967, -10.814], [-5.592, 8.439, -11.039], [2.539, 8.227, -10.625], [-5.148, 11.488, -10.115], [0.594, 2.288, -9.63], [-6.516, 6.722, -8.851], [-2.285, 4.308, -8.287], [-2.331, 11.15, -8.198], [1.961, 4.374, -7.929], [2.172, 7.083, -8.185], [-2.247, 7.001, -8.032], [-0.102, 10.566, -6.87], [-0.012, 7.898, -6.925], [-4.485, 10.377, -6.788], [-4.541, 7.732, -6.98], [-0.356, 3.453, -6.708], [0.06, 0.843, -6.998], [0.0, 7.088, -4.391], [0.0, 4.424, -4.391], [-4.346, 7.088, -4.391], [-4.346, 4.424, -4.391], [-4.346, 14.177, -4.391], [-4.346, 11.513, -4.391], [-2.173, 3.544, -3.136], [2.173, 7.968, -3.136], [-2.173, 10.633, -3.136], [-2.173, 7.968, -3.136], [-6.519, 10.633, -3.136], [-6.519, 7.968, -3.136], [2.173, 7.088, -0.627], [2.173, 4.424, -0.627], [-2.173, 7.088, -0.627], [-2.173, 4.424, -0.627], [-6.519, 7.088, -0.627], [-2.173, 11.513, -0.627], [0.0, 3.544, 0.627], [0.0, 0.879, 0.627], [0.0, 10.633, 0.627], [0.0, 7.968, 0.627], [-4.346, 10.633, 0.627], [-4.346, 7.968, 0.627], [-4.346, 14.177, 3.136], [-4.346, 11.513, 3.136], [0.0, 7.088, 3.136], [0.0, 4.424, 3.136], [-4.346, 7.088, 3.136], [-4.346, 4.424, 3.136], [-6.519, 10.633, 4.391], [-6.519, 7.968, 4.391], [-2.173, 3.544, 4.391], [2.173, 7.968, 4.391], [-2.173, 10.633, 4.391], [-2.173, 7.968, 4.391], [-6.55, 6.957, 6.789], [-2.172, 11.465, 6.884], [2.323, 6.971, 6.824], [2.178, 4.384, 6.957], [-2.213, 7.075, 7.198], [-2.638, 4.518, 6.76], [0.145, 8.304, 7.419], [-4.662, 3.605, 8.742], [-4.783, 8.276, 8.382], [0.069, 0.814, 8.281], [-1.066, 3.664, 8.698], [-6.823, 10.034, 9.303], [-4.008, 11.514, 8.797], [0.047, 7.528, 9.976], [-5.455, 6.06, 10.211], [1.624, 5.302, 11.068], [-2.579, 5.699, 9.983], [-8.998, 6.789, 10.89], [-3.237, 8.752, 10.699], [0.074, 10.78, 11.83], [-7.237, 8.811, 11.944], [-0.628, 3.844, 11.921], [-2.274, 6.545, 12.648], [-2.98, 11.571, 11.993], [-2.313, 1.572, 11.915], [3.036, 3.875, 13.291], [-4.089, 7.209, 15.775], [-5.617, 6.899, 13.396], [0.676, 6.72, 13.549], [-4.663, 3.874, 14.564], [-2.02, 5.295, 15.494], [0.482, 3.848, 14.724], [-6.18, 8.995, 16.326], [-2.652, 9.202, 14.368], [-0.378, 0.928, 14.358], [-4.279, 11.267, 15.909], [0.714, 8.935, 16.445], [-5.73, 5.704, 20.277], [-2.805, 4.527, 18.974], [-1.35, 12.146, 16.881], [-7.08, 8.619, 19.805], [1.862, 5.6, 16.623], [-0.974, 9.438, 19.441], [-4.302, 10.893, 18.923], [2.322, 7.811, 19.753], [-1.577, 3.48, 21.536], [-4.102, 8.723, 21.777], [-4.38, 12.695, 21.997]]}}, {"contact_face": "(0001)", "contact_strains_percent": [3.0, -2.9], "area_angstrom2": 92.4, "formula": "Cd39Se45Tb48", "electron_barrier_eV": -0.33, "hole_barrier_eV": 1.75, "interface_energy_J_per_m2": -3.02, "rough_electron_barriers_at_the_semiconductors_upper_and_lower_faces_from_the_field_in_its_middle_eV": [-0.83, 0.17], "depth_of_the_deepest_atom_whose_bonding_differs_from_the_bulks_angstrom": 5.2, "k_mesh": [4, 2, 1], "largest_force_eV_per_angstrom": 0.037, "relaxation_settled": true, "thickest_mixed_layer_angstrom": 5.8, "contact_atoms": 48, "contact_atoms_over_3.6_angstrom_from_the_semiconductors": 16, "structure_from_the_learned_potential": {"lattice_angstrom": [[0.0, 7.089, 0.0], [-13.038, 0.0, 0.0], [-4.387, 1.817, 41.673]], "species": ["Tb", "Tb", "Tb", "Tb", "Tb", "Tb", "Tb", "Tb", "Se", "Se", "Se", "Cd", "Se", "Tb", "Tb", "Tb", "Tb", "Tb", "Cd", "Se", "Tb", "Se", "Se", "Se", "Cd", "Cd", "Tb", "Tb", "Cd", "Cd", "Cd", "Se", "Se", "Cd", "Se", "Cd", "Se", "Cd", "Se", "Cd", "Se", "Cd", "Se", "Cd", "Se", "Cd", "Se", "Cd", "Se", "Cd", "Se", "Cd", "Se", "Cd", "Se", "Cd", "Se", "Cd", "Se", "Cd", "Se", "Cd", "Se", "Cd", "Se", "Cd", "Se", "Cd", "Se", "Cd", "Se", "Cd", "Se", "Cd", "Se", "Cd", "Se", "Cd", "Se", "Cd", "Se", "Cd", "Se", "Cd", "Se", "Cd", "Se", "Se", "Cd", "Tb", "Tb", "Se", "Cd", "Tb", "Se", "Se", "Se", "Tb", "Tb", "Tb", "Tb", "Tb", "Cd", "Cd", "Cd", "Se", "Se", "Se", "Tb", "Tb", "Tb", "Tb", "Tb", "Tb", "Tb", "Tb", "Tb", "Tb", "Tb", "Tb", "Tb", "Tb", "Tb", "Tb", "Tb", "Tb", "Tb", "Tb", "Tb", "Tb", "Tb", "Tb"], "cartesian_positions_angstrom": [[-0.457, 3.613, -16.536], [-10.375, 2.005, -16.502], [-3.727, 5.368, -16.291], [-10.257, 5.493, -16.635], [-7.021, 3.704, -16.653], [-3.751, 1.802, -16.163], [-7.192, 7.34, -16.4], [-0.456, 7.078, -16.57], [-6.083, 2.102, -14.27], [-2.432, 3.509, -14.329], [-6.169, 5.497, -14.543], [-10.2, 7.248, -14.082], [-2.427, -0.022, -14.182], [-8.307, 3.758, -13.297], [-13.07, 1.613, -13.673], [-4.487, 4.5, -12.572], [-13.663, 5.155, -12.941], [-7.313, 0.133, -12.6], [-11.161, 3.96, -14.102], [-8.262, 2.108, -10.93], [-2.808, 0.806, -11.436], [-4.347, 2.866, -10.454], [-0.626, 2.75, -11.182], [-5.243, -0.476, -10.808], [-12.896, -0.094, -10.53], [-2.284, 4.934, -10.272], [-10.948, 2.718, -10.596], [-6.322, 1.526, -8.792], [-10.42, 5.903, -11.636], [-1.921, 0.259, -8.288], [-10.76, 0.048, -8.58], [-6.646, 4.226, -8.024], [-10.819, 4.292, -8.299], [-7.791, 4.952, -10.366], [-2.061, 4.636, -7.692], [-8.821, 3.328, -6.775], [-8.548, 0.68, -7.116], [-4.256, 3.547, -6.858], [-4.272, 0.872, -6.993], [-12.926, 3.453, -6.849], [-12.78, 0.845, -6.853], [-4.346, 7.088, -4.391], [-4.346, 4.424, -4.391], [-13.038, 7.088, -4.391], [-13.038, 4.424, -4.391], [-8.692, 7.088, -4.391], [-8.692, 4.424, -4.391], [-6.519, 3.544, -3.136], [-6.519, 0.879, -3.136], [-2.173, 3.544, -3.136], [-2.173, 0.879, -3.136], [-10.865, 3.544, -3.136], [-10.865, 0.879, -3.136], [-2.173, 7.088, -0.627], [-2.173, 4.424, -0.627], [-10.865, 7.088, -0.627], [-10.865, 4.424, -0.627], [-6.519, 7.088, -0.627], [-6.519, 4.424, -0.627], [-4.346, 3.544, 0.627], [-4.346, 0.879, 0.627], [-13.038, 3.544, 0.627], [-13.038, 0.879, 0.627], [-8.692, 3.544, 0.627], [-8.692, 0.879, 0.627], [-13.038, 7.088, 3.136], [-13.038, 4.424, 3.136], [-8.692, 7.088, 3.136], [-8.692, 4.424, 3.136], [-4.346, 7.088, 3.136], [-4.346, 4.424, 3.136], [-2.173, 3.544, 4.391], [-2.173, 0.879, 4.391], [-10.865, 3.544, 4.391], [-10.865, 0.879, 4.391], [-6.519, 3.544, 4.391], [-6.519, 0.879, 4.391], [-10.766, 6.964, 6.848], [-10.794, 4.312, 6.909], [-6.217, 7.085, 6.679], [-6.425, 4.448, 6.945], [-2.559, 6.674, 6.679], [-2.283, 4.099, 7.086], [0.031, 3.431, 8.073], [-8.482, 0.768, 8.101], [-8.607, 3.717, 8.366], [-4.337, 0.592, 8.358], [-12.554, 0.709, 8.792], [-4.813, 3.355, 9.04], [-6.626, 6.176, 9.661], [-10.187, 1.606, 10.272], [-12.062, 3.942, 10.66], [-7.549, 3.491, 10.976], [-0.105, 6.494, 11.272], [-2.527, 5.063, 11.334], [-5.665, 0.961, 11.437], [-8.929, 6.484, 11.506], [-4.686, 3.546, 12.345], [-10.099, 4.24, 12.724], [-0.753, 3.319, 12.859], [-3.571, 0.041, 13.006], [-7.782, 1.276, 13.348], [-11.132, 1.254, 13.768], [-0.97, 0.688, 14.22], [-12.245, 5.572, 14.324], [-4.862, 5.323, 14.614], [-5.123, 1.84, 14.612], [-8.235, 3.806, 14.722], [-9.472, 5.61, 16.471], [-2.821, 1.942, 16.427], [-2.606, 5.521, 16.439], [-12.637, 3.593, 16.565], [-6.127, 3.634, 16.56], [-9.419, 1.967, 16.59], [-6.068, 0.056, 16.579], [-12.57, 0.192, 16.85], [-1.705, 0.181, 19.431], [-1.666, 3.706, 19.344], [-11.425, 5.453, 19.491], [-8.216, 0.165, 19.437], [-11.407, 1.947, 19.514], [-8.194, 3.727, 19.494], [-4.918, 5.437, 19.433], [-4.96, 1.897, 19.438], [-12.548, 0.196, 22.301], [-12.614, 3.719, 22.314], [-9.257, 5.437, 22.436], [-6.073, 0.136, 22.349], [-9.319, 1.915, 22.506], [-6.076, 3.667, 22.392], [-2.808, 5.51, 22.245], [-2.814, 1.975, 22.252]]}, "structure_relaxed_in_r2scan": {"lattice_angstrom": [[0.0, 7.089, 0.0], [-13.038, 0.0, 0.0], [-4.389, 1.787, 41.595]], "species": ["Tb", "Tb", "Tb", "Tb", "Tb", "Tb", "Tb", "Tb", "Se", "Se", "Se", "Cd", "Se", "Tb", "Tb", "Tb", "Tb", "Tb", "Cd", "Se", "Tb", "Se", "Se", "Se", "Cd", "Cd", "Tb", "Tb", "Cd", "Cd", "Cd", "Se", "Se", "Cd", "Se", "Cd", "Se", "Cd", "Se", "Cd", "Se", "Cd", "Se", "Cd", "Se", "Cd", "Se", "Cd", "Se", "Cd", "Se", "Cd", "Se", "Cd", "Se", "Cd", "Se", "Cd", "Se", "Cd", "Se", "Cd", "Se", "Cd", "Se", "Cd", "Se", "Cd", "Se", "Cd", "Se", "Cd", "Se", "Cd", "Se", "Cd", "Se", "Cd", "Se", "Cd", "Se", "Cd", "Se", "Cd", "Se", "Cd", "Se", "Se", "Cd", "Tb", "Tb", "Se", "Cd", "Tb", "Se", "Se", "Se", "Tb", "Tb", "Tb", "Tb", "Tb", "Cd", "Cd", "Cd", "Se", "Se", "Se", "Tb", "Tb", "Tb", "Tb", "Tb", "Tb", "Tb", "Tb", "Tb", "Tb", "Tb", "Tb", "Tb", "Tb", "Tb", "Tb", "Tb", "Tb", "Tb", "Tb", "Tb", "Tb", "Tb", "Tb"], "cartesian_positions_angstrom": [[-0.433, 3.622, -16.607], [-10.418, 2.016, -16.528], [-3.761, 5.403, -16.36], [-10.275, 5.512, -16.746], [-7.086, 3.734, -16.673], [-3.793, 1.854, -16.186], [-7.273, 7.354, -16.442], [-0.395, 7.126, -16.639], [-6.095, 2.094, -14.266], [-2.414, 3.564, -14.399], [-6.172, 5.521, -14.593], [-10.266, 7.18, -14.143], [-2.443, -0.013, -14.21], [-8.282, 3.726, -13.267], [-13.123, 1.598, -13.725], [-4.491, 4.436, -12.615], [-13.63, 5.172, -12.968], [-7.316, 0.097, -12.611], [-11.115, 3.945, -14.201], [-8.285, 2.033, -10.893], [-2.789, 0.744, -11.427], [-4.362, 2.82, -10.468], [-0.583, 2.788, -11.228], [-5.248, -0.536, -10.81], [-12.807, -0.032, -10.598], [-2.319, 4.908, -10.318], [-10.934, 2.791, -10.489], [-6.281, 1.463, -8.767], [-10.368, 5.772, -11.723], [-1.84, 0.336, -8.374], [-10.777, 0.066, -8.569], [-6.63, 4.194, -8.002], [-10.811, 4.342, -8.211], [-7.705, 4.877, -10.378], [-2.076, 4.7, -7.72], [-8.808, 3.306, -6.775], [-8.536, 0.67, -7.077], [-4.223, 3.537, -6.87], [-4.226, 0.879, -6.953], [-12.973, 3.475, -6.867], [-12.779, 0.874, -6.811], [-4.346, 7.088, -4.391], [-4.346, 4.424, -4.391], [-13.038, 7.088, -4.391], [-13.038, 4.424, -4.391], [-8.692, 7.088, -4.391], [-8.692, 4.424, -4.391], [-6.519, 3.544, -3.136], [-6.519, 0.879, -3.136], [-2.173, 3.544, -3.136], [-2.173, 0.879, -3.136], [-10.865, 3.544, -3.136], [-10.865, 0.879, -3.136], [-2.173, 7.088, -0.627], [-2.173, 4.424, -0.627], [-10.865, 7.088, -0.627], [-10.865, 4.424, -0.627], [-6.519, 7.088, -0.627], [-6.519, 4.424, -0.627], [-4.346, 3.544, 0.627], [-4.346, 0.879, 0.627], [-13.038, 3.544, 0.627], [-13.038, 0.879, 0.627], [-8.692, 3.544, 0.627], [-8.692, 0.879, 0.627], [-13.038, 7.088, 3.136], [-13.038, 4.424, 3.136], [-8.692, 7.088, 3.136], [-8.692, 4.424, 3.136], [-4.346, 7.088, 3.136], [-4.346, 4.424, 3.136], [-2.173, 3.544, 4.391], [-2.173, 0.879, 4.391], [-10.865, 3.544, 4.391], [-10.865, 0.879, 4.391], [-6.519, 3.544, 4.391], [-6.519, 0.879, 4.391], [-10.783, 6.92, 6.863], [-10.772, 4.265, 6.905], [-6.222, 7.096, 6.712], [-6.376, 4.44, 6.915], [-2.541, 6.716, 6.739], [-2.254, 4.119, 7.043], [0.034, 3.366, 8.038], [-8.516, 0.701, 8.08], [-8.515, 3.666, 8.35], [-4.326, 0.601, 8.378], [-12.593, 0.704, 8.746], [-4.69, 3.483, 9.048], [-6.662, 6.123, 9.718], [-10.218, 1.69, 10.199], [-11.976, 4.03, 10.56], [-7.643, 3.51, 11.066], [-0.08, 6.519, 11.334], [-2.474, 5.059, 11.4], [-5.728, 1.041, 11.397], [-9.039, 6.602, 11.548], [-4.708, 3.584, 12.319], [-10.132, 4.302, 12.788], [-0.65, 3.227, 12.733], [-3.646, 0.073, 12.984], [-7.802, 1.327, 13.401], [-11.164, 1.256, 13.91], [-1.007, 0.735, 14.245], [-12.373, 5.557, 14.334], [-4.777, 5.323, 14.653], [-5.088, 1.871, 14.625], [-8.217, 3.876, 14.712], [-9.495, 5.711, 16.422], [-2.782, 1.975, 16.44], [-2.453, 5.554, 16.408], [-12.592, 3.533, 16.546], [-6.147, 3.642, 16.584], [-9.371, 2.042, 16.649], [-6.063, 0.098, 16.646], [-12.519, 0.185, 16.868], [-1.7, 0.214, 19.403], [-1.673, 3.733, 19.308], [-11.422, 5.433, 19.474], [-8.224, 0.191, 19.429], [-11.373, 1.934, 19.512], [-8.19, 3.768, 19.504], [-4.908, 5.436, 19.42], [-4.984, 1.924, 19.429], [-12.547, 0.198, 22.176], [-12.628, 3.735, 22.203], [-9.279, 5.461, 22.37], [-6.085, 0.139, 22.243], [-9.351, 1.951, 22.431], [-6.097, 3.657, 22.306], [-2.803, 5.51, 22.121], [-2.803, 1.989, 22.126]]}}, {"contact_face": "(10-11)", "contact_strains_percent": [1.0, -2.9], "area_angstrom2": 92.4, "formula": "Cd40Se45Tb36", "electron_barrier_eV": -0.14, "hole_barrier_eV": 1.56, "interface_energy_J_per_m2": -3.05, "k_mesh": [4, 2, 1], "largest_force_eV_per_angstrom": 0.095, "relaxation_settled": true, "thickest_mixed_layer_angstrom": 7.1, "contact_atoms": 36, "contact_atoms_over_3.6_angstrom_from_the_semiconductors": 0, "structure_from_the_learned_potential": {"lattice_angstrom": [[0.0, 7.089, 0.0], [-13.038, 0.0, 0.0], [-0.414, 1.52, 37.386]], "species": ["Tb", "Tb", "Se", "Tb", "Tb", "Tb", "Tb", "Se", "Cd", "Cd", "Se", "Tb", "Tb", "Tb", "Cd", "Cd", "Tb", "Se", "Tb", "Se", "Se", "Tb", "Se", "Cd", "Tb", "Tb", "Cd", "Cd", "Se", "Se", "Cd", "Se", "Cd", "Se", "Cd", "Se", "Cd", "Se", "Cd", "Se", "Cd", "Se", "Cd", "Se", "Cd", "Se", "Cd", "Se", "Cd", "Se", "Cd", "Se", "Cd", "Se", "Cd", "Se", "Cd", "Se", "Cd", "Se", "Cd", "Se", "Cd", "Se", "Cd", "Se", "Cd", "Se", "Cd", "Se", "Cd", "Se", "Cd", "Se", "Cd", "Se", "Cd", "Se", "Cd", "Se", "Se", "Cd", "Se", "Se", "Cd", "Cd", "Cd", "Cd", "Tb", "Se", "Tb", "Tb", "Cd", "Se", "Se", "Tb", "Se", "Cd", "Tb", "Se", "Tb", "Tb", "Tb", "Tb", "Se", "Tb", "Cd", "Tb", "Tb", "Tb", "Tb", "Tb", "Tb", "Tb", "Tb", "Tb", "Tb", "Tb", "Tb", "Se", "Se"], "cartesian_positions_angstrom": [[-14.32, 8.572, -20.84], [-13.563, 4.814, -20.169], [-6.831, 7.099, -21.637], [-4.188, 5.415, -16.796], [-4.59, 1.838, -15.901], [-11.837, 1.187, -15.469], [-12.233, 4.664, -14.719], [-9.809, 6.436, -14.488], [-6.336, 3.872, -14.549], [-1.665, 1.772, -14.628], [-4.313, 6.861, -13.948], [-9.2, 3.701, -13.644], [-2.865, 4.496, -13.714], [-7.09, 6.842, -13.12], [-0.65, 6.682, -13.05], [-12.715, 2.69, -12.515], [-10.802, 6.845, -11.88], [-8.724, 1.69, -11.718], [-3.124, 1.074, -11.634], [-8.684, 5.162, -11.181], [-3.655, 3.826, -11.15], [-6.436, 3.344, -11.032], [-5.692, 0.589, -10.688], [-0.209, 1.042, -10.274], [-10.594, 3.145, -10.261], [-1.086, 4.808, -10.417], [-10.989, 0.252, -8.558], [-2.216, 0.225, -8.439], [-6.526, 4.288, -8.304], [-10.943, 4.581, -7.979], [-6.506, 6.993, -8.136], [-2.148, 4.558, -7.918], [-8.661, 3.49, -6.854], [-8.754, 0.824, -7.047], [-4.39, 3.502, -6.878], [-4.34, 0.85, -6.929], [-13.068, 3.445, -6.791], [-13.069, 0.858, -6.865], [-4.346, 7.088, -4.391], [-4.346, 4.424, -4.391], [-13.038, 7.088, -4.391], [-13.038, 4.424, -4.391], [-8.692, 7.088, -4.391], [-8.692, 4.424, -4.391], [-6.519, 3.544, -3.136], [-6.519, 0.879, -3.136], [-2.173, 3.544, -3.136], [-2.173, 0.879, -3.136], [-10.865, 3.544, -3.136], [-10.865, 0.879, -3.136], [-2.173, 7.088, -0.627], [-2.173, 4.424, -0.627], [-10.865, 7.088, -0.627], [-10.865, 4.424, -0.627], [-6.519, 7.088, -0.627], [-6.519, 4.424, -0.627], [-4.346, 3.544, 0.627], [-4.346, 0.879, 0.627], [-13.038, 3.544, 0.627], [-13.038, 0.879, 0.627], [-8.692, 3.544, 0.627], [-8.692, 0.879, 0.627], [-13.038, 7.088, 3.136], [-13.038, 4.424, 3.136], [-8.692, 7.088, 3.136], [-8.692, 4.424, 3.136], [-4.346, 7.088, 3.136], [-4.346, 4.424, 3.136], [-2.173, 3.544, 4.391], [-2.173, 0.879, 4.391], [-10.865, 3.544, 4.391], [-10.865, 0.879, 4.391], [-6.519, 3.544, 4.391], [-6.519, 0.879, 4.391], [-10.899, 6.974, 6.757], [-11.043, 4.38, 6.912], [-6.356, 7.003, 6.873], [-6.448, 4.36, 6.979], [-2.186, 6.954, 6.832], [-2.307, 4.325, 6.999], [-8.649, 0.953, 7.754], [-8.768, 3.612, 7.902], [-13.04, 0.988, 7.978], [-4.281, 0.701, 8.432], [-4.464, 3.479, 8.601], [-0.166, 3.78, 8.668], [-10.076, 0.62, 9.871], [-3.011, 5.153, 10.4], [-0.11, 6.52, 10.238], [-9.118, 3.968, 10.72], [-4.106, 1.219, 11.17], [-11.666, 2.91, 11.408], [-5.176, 4.22, 12.065], [-6.976, 0.382, 11.621], [-1.201, 1.655, 11.527], [-9.62, 6.191, 12.451], [-12.375, 5.315, 12.697], [-3.06, 5.579, 15.23], [-8.103, 2.587, 12.98], [-10.68, 1.523, 13.789], [-5.83, 6.789, 14.058], [-1.866, 3.932, 13.044], [-0.459, 0.57, 14.127], [-5.33, 3.494, 15.146], [-3.428, 1.58, 14.213], [-11.608, 3.995, 15.118], [-8.134, 4.975, 14.859], [-4.232, 4.39, 18.216], [-9.643, 0.048, 16.221], [-4.132, 0.623, 17.19], [-11.981, 1.814, 17.787], [-11.512, 4.851, 19.109], [-6.662, 1.96, 18.601], [-7.139, -1.521, 19.496], [-2.032, 1.813, 19.705], [-1.748, 5.088, 20.305], [-8.999, 3.514, 17.31], [-9.774, 0.316, 20.13], [-8.926, 3.432, 20.955], [0.33, 0.208, 20.069], [-7.173, 1.11, 21.23]]}, "structure_relaxed_in_r2scan": {"lattice_angstrom": [[0.0, 7.089, 0.0], [-13.038, 0.0, 0.0], [-0.183, 1.624, 37.452]], "species": ["Tb", "Tb", "Se", "Tb", "Tb", "Tb", "Tb", "Se", "Cd", "Cd", "Se", "Tb", "Tb", "Tb", "Cd", "Cd", "Tb", "Se", "Tb", "Se", "Se", "Tb", "Se", "Cd", "Tb", "Tb", "Cd", "Cd", "Se", "Se", "Cd", "Se", "Cd", "Se", "Cd", "Se", "Cd", "Se", "Cd", "Se", "Cd", "Se", "Cd", "Se", "Cd", "Se", "Cd", "Se", "Cd", "Se", "Cd", "Se", "Cd", "Se", "Cd", "Se", "Cd", "Se", "Cd", "Se", "Cd", "Se", "Cd", "Se", "Cd", "Se", "Cd", "Se", "Cd", "Se", "Cd", "Se", "Cd", "Se", "Cd", "Se", "Cd", "Se", "Cd", "Se", "Se", "Cd", "Se", "Se", "Cd", "Cd", "Cd", "Cd", "Tb", "Se", "Tb", "Tb", "Cd", "Se", "Se", "Tb", "Se", "Cd", "Tb", "Se", "Tb", "Tb", "Tb", "Tb", "Se", "Tb", "Cd", "Tb", "Tb", "Tb", "Tb", "Tb", "Tb", "Tb", "Tb", "Tb", "Tb", "Tb", "Tb", "Se", "Se"], "cartesian_positions_angstrom": [[-14.699, 8.582, -21.129], [-13.338, 4.65, -20.174], [-7.191, 6.917, -21.576], [-5.209, 5.235, -16.639], [-4.489, 1.905, -15.754], [-11.74, 1.15, -15.577], [-12.168, 4.567, -14.82], [-9.805, 6.324, -14.51], [-6.204, 3.769, -14.093], [-1.489, 1.861, -14.548], [-4.32, 6.7, -14.134], [-9.138, 3.645, -13.581], [-2.876, 4.374, -13.805], [-7.086, 6.817, -13.168], [-0.673, 6.551, -13.093], [-12.657, 2.716, -12.544], [-10.838, 6.848, -11.961], [-8.722, 1.616, -11.625], [-3.151, 1.044, -11.879], [-8.732, 5.138, -11.137], [-3.656, 3.789, -11.154], [-6.416, 3.271, -10.92], [-5.643, 0.479, -10.732], [-0.283, 1.024, -10.387], [-10.643, 3.138, -10.27], [-1.166, 4.801, -10.463], [-11.08, 0.182, -8.616], [-2.199, 0.282, -8.454], [-6.52, 4.303, -8.249], [-10.925, 4.549, -7.948], [-6.51, 7.006, -8.136], [-2.143, 4.602, -7.898], [-8.674, 3.459, -6.858], [-8.775, 0.801, -7.062], [-4.357, 3.515, -6.892], [-4.336, 0.862, -6.927], [-13.076, 3.442, -6.813], [-13.066, 0.851, -6.846], [-4.346, 7.088, -4.391], [-4.346, 4.424, -4.391], [-13.038, 7.088, -4.391], [-13.038, 4.424, -4.391], [-8.692, 7.088, -4.391], [-8.692, 4.424, -4.391], [-6.519, 3.544, -3.136], [-6.519, 0.879, -3.136], [-2.173, 3.544, -3.136], [-2.173, 0.879, -3.136], [-10.865, 3.544, -3.136], [-10.865, 0.879, -3.136], [-2.173, 7.088, -0.627], [-2.173, 4.424, -0.627], [-10.865, 7.088, -0.627], [-10.865, 4.424, -0.627], [-6.519, 7.088, -0.627], [-6.519, 4.424, -0.627], [-4.346, 3.544, 0.627], [-4.346, 0.879, 0.627], [-13.038, 3.544, 0.627], [-13.038, 0.879, 0.627], [-8.692, 3.544, 0.627], [-8.692, 0.879, 0.627], [-13.038, 7.088, 3.136], [-13.038, 4.424, 3.136], [-8.692, 7.088, 3.136], [-8.692, 4.424, 3.136], [-4.346, 7.088, 3.136], [-4.346, 4.424, 3.136], [-2.173, 3.544, 4.391], [-2.173, 0.879, 4.391], [-10.865, 3.544, 4.391], [-10.865, 0.879, 4.391], [-6.519, 3.544, 4.391], [-6.519, 0.879, 4.391], [-10.858, 6.943, 6.755], [-11.026, 4.356, 6.888], [-6.372, 6.974, 6.884], [-6.442, 4.332, 6.971], [-2.184, 6.966, 6.857], [-2.337, 4.321, 6.955], [-8.642, 0.935, 7.784], [-8.766, 3.601, 7.948], [-13.01, 0.968, 7.964], [-4.305, 0.619, 8.475], [-4.439, 3.439, 8.619], [-0.226, 3.747, 8.618], [-10.167, 0.63, 9.855], [-3.291, 5.285, 10.467], [-0.313, 6.49, 10.213], [-9.25, 3.937, 10.686], [-4.372, 1.257, 11.217], [-11.84, 2.922, 11.372], [-5.424, 4.19, 12.218], [-7.098, 0.351, 11.668], [-1.389, 1.639, 11.501], [-9.807, 6.16, 12.397], [-12.575, 5.307, 12.667], [-3.094, 5.671, 15.388], [-8.265, 2.554, 13.009], [-10.846, 1.514, 13.68], [-5.969, 6.787, 14.184], [-2.102, 3.953, 13.006], [-0.612, 0.552, 14.144], [-5.401, 3.487, 15.248], [-3.532, 1.507, 14.265], [-11.707, 3.937, 15.061], [-8.404, 5.03, 14.819], [-4.003, 4.546, 18.344], [-10.102, 0.122, 16.121], [-3.672, 0.79, 17.436], [-12.425, 2.327, 18.185], [-11.061, 5.022, 19.233], [-6.348, 2.217, 18.628], [-7.006, -1.128, 17.715], [-2.109, 1.4, 20.509], [-1.302, 4.804, 20.12], [-9.049, 3.336, 17.262], [-9.376, 0.797, 20.042], [-8.141, 4.49, 20.676], [0.476, 0.212, 20.081], [-7.123, 1.99, 21.366]]}}], "notes_on_the_results": {"notes": ["in cells 1, 2 and 3 the two interfaces together are rich in the semiconductor's anions, as the search could choose among a face's endings and add atoms; a real contact with fewer to draw on could have another barrier", "in cell 3 none of the contact's atoms is clear of the semiconductor's, so the Fermi level is the reacted layer's, which needn't be a metal", "at electron barriers under 0.16 eV the Fermi level is inside r²SCAN's own conduction band, whose electrons may hold the barrier up", "in all of its cells the two crystals have mixed, so the interface isn't abrupt: the barrier there is that of the mixed layer found, and not of the contact's own crystal and face, and the interface energy includes the heat of that reaction, as far as this thin cell and short search let it go", "the search could add or remove atoms at the chemical potentials given, as if from a reservoir, and the interface energy includes what that gained; had the two crystals been their only source, with pure elements left over, the same cells would give −2.71 J/m², or less if those elements reacted in turn", "in cells 1 and 3 the thin contact has sheared, changed its structure or lost its order, as most atoms in its middle have left its crystal's sites, and the interface energy includes what that gained", "the calculated gap is 0.2 to 0.4 eV narrower than the measured one"]}, "run_times": ["structure search with the learned potential PET-MAD, 3 runs (121 to 132 atoms): 555 to 912 s each on 16 vCPUs (AMD EPYC).", "r²SCAN relaxation in our DFT code, 3 runs (121 to 132 atoms): 311 to 1,465 s each on 16 vCPUs (AMD EPYC).", "r²SCAN single point in our DFT code (124 atoms): 1,640 s on 16 vCPUs (Intel Xeon).", "r²SCAN single point in our DFT code, 2 runs (121 to 132 atoms): 162 to 209 s each on 16 vCPUs (AMD EPYC)."]}